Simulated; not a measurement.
{"formula": "LaAg2BiO2S2", "space_group": "P4mm", "property": "spin–orbit splittings at the band edges", "method": {"name": "r²SCAN with spin–orbit coupling", "program": "dft", "known_error": "In our tests on 11 semiconductors with no atom heavier than tellurium, r²SCAN's split-off energies were typically 5% under the measured ones (in Carrier and Wei, arXiv:cond-mat/0403409), while its gaps are usually too narrow, and its spin splittings have had only one test against measurement (Sakano et al., arXiv:1205.3005)."}, "notes": ["The bands, and so the gap, were made self-consistent with spin–orbit coupling, with no atom moved.", "Coordinates of k are in the reciprocal axes of the conventional cell.", "The remaining notes are on the crystal's structure and ground state.", "r²SCAN puts Cu's and Ag's filled d levels too high, so such a compound's gap is typically 0.6 to 1.1 eV too narrow, and can close.", "With spin–orbit coupling a gap in r²SCAN is usually too narrow, so it needn't be nearer the real one than the gap without."], "values": {"r²SCAN_gap_without_the_coupling_eV": 1.04, "r²SCAN_gap_with_the_coupling_eV": 0.86, "valence_top_at": "near k = (0.49, 0.01, 0.48)", "conduction_bottom_at": "Z", "valence_spin_splitting_meV": 9, "valence_spin_splitting_coefficient_α_eV_Å": 0.26, "conduction_spin_splitting_meV": 0, "conduction_spin_splitting_coefficient_α_eV_Å": 0.11}, "structure": {"cell": {"a": 4.009, "c": 9.15}, "sites": [["Ag", "2c", 0.5, 0, 0], ["La", "1a", 0, 0, 0.3606], ["Bi", "1b", 0.5, 0.5, 0.6311], ["O", "2c", 0.5, 0, 0.5055], ["S", "1a", 0, 0, 0.8138], ["S", "1b", 0.5, 0.5, 0.2036]], "relaxed_in": "r²SCAN", "starting_structure": "a calculated one from the Open Quantum Materials Database"}, "ground_state": {"method": "r²SCAN", "program": "dft", "energy_above_hull_meV_per_atom": 48, "magnetic_order": "none"}, "notes_on_the_results": {"notes": ["Without the coupling, neither edge is a threefold level that lies clear of the other bands, so no split-off energy is given.", "Spins at the valence edge: the band's two branches lie 8.5 meV apart. The edge lies 0.027 Å⁻¹ from R, where time reversal makes them meet, and 1.3 meV higher than the band there. Near R they part by 2αk, with a linear coefficient α of 0.26 eV Å along [0 1 0], 0.05 along [1 0 0], and next to nothing at right angles to both. The edge's offset is partly in a direction with less splitting, and parts the levels only as 0.017 Å⁻¹ would at the largest α. The spins keep mostly to one axis, along [1 0 0]. Their component along it makes up 96% of their squared length, with each direction of k weighted by its splitting squared. The points that are equivalent to it, or nearly, have other axes, and over them all the share is 50%. Rashba's pattern makes up 69% of the spins' squared length, with the same weights.", "Spins at the conduction edge: the band's two branches lie within 1 meV of each other. Near Z they part by 2αk, with a linear coefficient α of 0.11 eV Å across [0 0 1] and next to nothing along it. The spins circle round the point at right angles to k, in Rashba's pattern. Their component along any one axis makes up at most 50% of their squared length, with each direction of k weighted by its splitting squared. Rashba's pattern makes up 100% of the spins' squared length, with the same weights."]}, "run_times": {"this_property": ["r²SCAN+SOC single point with band energies (8 atoms, 64 k-points, with a search for the band edges over many further k-points): 20 s on 16 vCPUs (AMD EPYC)."]}}